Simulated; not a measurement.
{"formula": "Ca3Mg7Ga4", "space_group": "C2/m", "property": "plasma frequency and Fermi velocity", "method": {"name": "r²SCAN", "program": "The DFT code and BoltzTraP2 26.3.1", "known_error": "In our tests on 28 metals, its plasma frequencies missed the measured ones by 13% in the median and were mostly too high, most of all in the magnets Fe and FeSn, at 1.7 and 2.6 times the measured."}, "notes": ["BoltzTraP2 interpolated the bands from 3719 irreducible k-points. The sums over the Fermi surface are at 300 K, without spin–orbit coupling. The plasma frequency is Drude's, unscreened. All electrons are taken to have one mean free path λ, which isn't calculated. Correlations that make electrons heavier are left out."], "values": {"plasma_frequency_eV": 3.57, "rms_fermi_velocity_1e5_m_per_s": 5.3, "resistivity_times_mean_free_path_1e-16_ohm_m2": 21.6, "lowest_plasma_frequency_eV": 3.03, "highest_plasma_frequency_eV": 4.05, "resistivity_times_mean_free_path_along_best_axis_1e-16_ohm_m2": 16.9, "resistivity_times_mean_free_path_along_worst_axis_1e-16_ohm_m2": 27.5}, "structure": {"cell": {"a": 16.772, "b": 4.523, "c": 10.602, "beta": 125.8}, "sites": [["Ca", "2a", 0, 0, 0], ["Ca", "4i", 0.3044, 0, 0.2919], ["Mg", "2c", 0, 0, 0.5], ["Mg", "4i", 0.1659, 0, 0.4236], ["Mg", "4i", 0.3209, 0, 0.9847], ["Mg", "4i", 0.4898, 0, 0.7039], ["Ga", "4i", 0.1126, 0, 0.8271], ["Ga", "4i", 0.3361, 0, 0.7362]], "relaxed_in": "r²SCAN", "starting_structure": "a calculated one from the Alexandria database"}, "ground_state": {"method": "r²SCAN", "program": "dft", "energy_above_hull_meV_per_atom": 2, "magnetic_order": "none"}, "notes_on_the_results": {"notes": ["The plasma frequency is 4.05 eV along b, 3.55 at 6° from a and 3.03 at 6° from the normal to the ab plane, with a root mean square of 3.57. On their own k-mesh, these sums have 0.40 states per eV and atom at the Fermi level.", "The resistivity times λ is 16.9 × 10⁻¹⁶ Ω m² along b, 23.1 at 10° from a and 27.5 at 10° from the normal to the ab plane, with a harmonic mean of 21.6."]}, "run_times": {"this_property": ["r²SCAN single point with band energies, 10 runs (14 atoms, 135 k-points): from 13 s (bands at 72 k-points) to 85 s (bands at 1,859 k-points) on 16 vCPUs (AMD EPYC), summing to 6.8 min.", "BoltzTraP2, band interpolation and Boltzmann transport, 4 runs (14 atoms, 8 bands): from 2 s (72 irreducible k-points) to 9 s (1,256 irreducible k-points) on 4 vCPUs (AMD EPYC), summing to 19 s.", "BoltzTraP2, band interpolation and Boltzmann transport (14 atoms, 8 bands, 3,719 irreducible k-points): 38 s on 32 vCPUs (AMD EPYC).", "Together these used 2.2 vCPU-hours."]}}